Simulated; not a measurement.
{"formula": "Sc4AgAl3", "space_group": "P4/mmm", "property": "optical response and colour of a metal", "method": {"name": "r²SCAN", "program": "dft", "known_error": "In our tests on 21 metals, its reflectance near 633 nm missed the measured one by 4 percentage points in the median, but by 19 to 28 in copper, TiN and AuAl₂, and in an earlier test by 38 in VN."}, "notes": ["The spectrum is that of independent particles, without local fields or spin–orbit coupling. The free electrons' damping isn't calculated, but taken as 0.1 eV. The transitions between bands are smeared by 0.1 eV, and their lifetimes, which would smooth peaks and dips, are left out.", "A reflectance is a flat surface's at normal incidence, and the colour is that of its mirror reflection in daylight. They and ε are means over polarisations. The film is free-standing and has that mean ε, and the sunlight is AM1.5G. The sphere is far smaller than the wavelength, and a value for a range is a mean over photon energy.", "The lowest plasmon is taken as the first energy at which ε₁ rises through zero with an ε₂ under 2, or under 5 if that zero is sharp. The strongest peak of energy loss can lie far higher. Over 8 eV ε₁ often grazes zero, so the plasmon can be many eV wide, and another zero could have counted. Its energy hasn't been tested against measurement."], "values": {"unscreened_plasma_energy_of_free_electrons_eV": 3.14, "least_unscreened_plasma_energy_over_polarisations_eV": 2.54, "polarisation_of_plasmon_and_onset": "across c", "lowest_plasmon_eV": 13.59, "interband_onset_eV": null, "reflectance_percent": {"450 nm": 52, "550 nm": 56, "633 nm": 59, "650 nm": 59}, "permittivity_at_633_nm": {"ε1": -3.4, "ε2": 23}, "interband_ε2": {"0.5 eV": 39, "0.75 eV": 34, "1 eV": 33, "1.25 eV": 24, "1.5 eV": 29, "2 eV": 22, "3 eV": 11, "5 eV": 6.6}, "plasmonic_quality_−ε1/ε2_at_633_nm": 0.15, "colour_CIELAB": {"L*": 80, "a*": 0, "b*": 4, "C*": 4}, "sunlight_absorbed_by_an_opaque_piece_percent": 43, "daylight_through_a_10_nm_film_percent": 23, "width_of_hyperbolic_range_eV": 0.0, "absorption_of_a_small_sphere_in_water_um2_per_um3": {"400 to 700 nm": 17, "700 to 1350 nm": 4.5}, "mean_interband_ε2_from_800_to_2500_nm": 31}, "structure": {"cell": {"a": 3.393, "c": 13.516}, "sites": [["Sc", "2g", 0, 0, 0.127], ["Sc", "2g", 0, 0, 0.3769], ["Ag", "1c", 0.5, 0.5, 0], ["Al", "1d", 0.5, 0.5, 0.5], ["Al", "2h", 0.5, 0.5, 0.2528]], "relaxed_in": "r²SCAN", "starting_structure": "a guess, made by putting other elements into a known structure and scaling its cell"}, "ground_state": {"method": "r²SCAN", "program": "dft", "energy_above_hull_meV_per_atom": 10, "magnetic_order": "none"}, "notes_on_the_results": {"notes": ["The free electrons' plasma energy is 3.14 eV (3.4 across c and 2.5 along c). The plasmon is given for light polarised across c, where the crystal conducts best. That polarisation's ε₁ first rises through zero at 0.62 eV, but with an ε₂ of 29 that is too damped to count as a plasmon. The lowest zero that is sharp, or has little loss, is the plasmon at 13.59 eV.", "Up to 8 eV, the mean ε₂ of the transitions between bands has local peaks of 31 at 1.6 eV and 10 at 6.2 eV. For light polarised across c, the ε₂ of the transitions between bands is already over 1 at 0.3 eV, the lowest energy that is looked at, so no onset is given. A clear window, in which it stays under 1 just above the plasmon, is looked for only where the plasmon lies under 5 eV.", "Between 0.5 and 5 eV, a small sphere of it in water absorbs with its most prominent peak at 4.44 eV, where its cross-section for each volume is 70 μm² per μm³ and ε is −1.5 + 5.5i for the polarisation that absorbs most. The sphere's plasmon needs ε₁ near −3.5 and a small ε₂.", "From 0.3 eV, the lowest energy that is looked at, to 0.62 eV, ε₁ is negative for one polarisation and positive for another, and that is the widest of several such stretches. But to count as hyperbolic it has to be larger in size than ε₂ in both, and no such range is 0.05 eV wide. Within that stretch it comes nearest at 0.36 eV, where ε is −48 + 54i across c and 25 + 67i along c."]}, "run_times": {"this_property": ["r²SCAN single point with independent-particle optics (8 atoms, 392 k-points, 104 bands, k·p interpolation between the k-points): 84 s on 4 vCPUs (Intel Xeon)."]}}